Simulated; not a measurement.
{"formula": "NaV2O5", "space_group": "Pmmn", "property": "relaxed structure and ground state", "method": {"name": "r²SCANh", "program": "dft", "in_general": "The crystal is relaxed with density functional theory in a plane-wave PAW code, using r²SCANh, a hybrid of r²SCAN with a tenth of exact exchange, with spin. DFT starts from a learned potential's guess (PET-MAD or PET-OMat) where that lies near the starting structure, and from the starting structure too where the guess goes far. A few collinear magnetic orders are tried wherever a moment survives, and the relaxation keeps the starting symmetry unless such an order lowers it. All this is at 0 K, for perfectly ordered crystals, without zero-point energy, spin–orbit coupling, a Hubbard U or long-range dispersion forces. Here r²SCAN relaxes each crystal first and searches its magnetic orders. r²SCANh then relaxes it again on a coarser k-mesh, and its energy is corrected to the usual mesh by the change that r²SCAN shows between the two. That leaves an error of about 2 meV per atom in an insulator, and up to 20 in a metal. Where both functionals give a crystal no moments and a gap of over 0.15 eV, and r²SCAN shows that the coarser mesh displaces its structure, that is corrected in the same way."}, "structure": {"origin_choice": 2, "cell": {"a": 3.58, "b": 11.214, "c": 4.804}, "sites": [["Na", "2a", 0.25, 0.25, 0.138], ["V", "4e", 0.25, 0.599, 0.392], ["O", "2b", 0.25, 0.75, 0.5191], ["O", "4e", 0.25, 0.0722, 0.4866], ["O", "4e", 0.25, 0.6162, 0.0616]], "relaxed_in": "r²SCANh", "starting_structure": "a measured one from the Crystallography Open Database", "before_relaxation": {"space_group": "Pmmn", "origin_choice": 2, "cell": {"a": 3.61, "b": 11.311, "c": 4.8}, "sites": [["Na", "2a", 0.25, 0.25, 0.1408], ["V", "4e", 0.25, 0.5979, 0.3922], ["O", "2b", 0.25, 0.75, 0.5195], ["O", "4e", 0.25, 0.073, 0.4877], ["O", "4e", 0.25, 0.6145, 0.058]]}}, "values": {"volume_Å3_per_atom": 12.05, "density_g_per_cm3": 3.53, "band_gap_eV": 1.45, "least_direct_gap_eV": 1.45, "magnetic_order": "antiferromagnetic", "net_spin_moment_μB_per_formula_unit": 0.0, "largest_atomic_spin_moment_μB": 0.38}, "measured": ["Measured at 295 K: a = 3.610 Å, b = 11.311 Å and c = 4.800 Å (Meetsma et al., Acta Crystallographica C, 1998; COD 2007864). The relaxed volume is 1.6% smaller. In the measured cell, the relaxed fractional coordinates put every atom within 0.03 Å of its measured place."], "notes_on_the_results": {"notes": ["Relaxed NaV₂O₅: space group Pmmn, 16 atoms in the primitive cell, 12.05 Å³ per atom, 3.53 g/cm³", "Neighbours: Na has 8 O (2 at 2.43, 4 at 2.52 and 2 at 2.60 Å). V has 5 O (1 at 1.60 and 4 at 1.80 to 1.97 Å) [VO₅ square pyramid]. O1 has 2 V at 1.80 Å (140° apart) and 2 Na at 2.43 Å. O2 has 3 V (2 at 1.91 and 1 at 1.97 Å) and 1 Na at 2.60 Å. O3 has 1 V at 1.60 Å and 2 Na at 2.52 Å. The shortest V–V distance is 3.03 Å, Na–V 3.34 Å and Na–Na 3.58 Å.", "Formation energy: −2.588 eV per atom, from bcc Na (space group Im-3m), bcc V (space group Im-3m) and O₂ molecules.", "Magnetism: antiferromagnetic, with no net moment. Spins are opposed in half of the V–V pairs at 3.03 Å and in none at 3.39 Å. The pairs that O bridges at over 140° are V–O–V at 3.39 Å (140°), all parallel. The moments within atomic spheres, whose radii are about 0.4 of each atom's shortest bond and so grow with it, are V ±0.38, O1 ±0.11, O3 ±0.06 μB. r²SCAN searched the magnetic orders from 14 collinear starts, and its best with opposed spins was then relaxed in r²SCANh, as were parallel spins. In r²SCANh it lies 9.5 meV per V below them. In r²SCAN itself, the best order with opposed spins lies 12.4 meV per V below parallel spins.", "r²SCAN had relaxed the crystal to 12.13 Å³ per atom.", "Band gap (r²SCANh): 1.45 eV, direct. That is in the zone of the magnetic cell, which is twice as large as the crystal's primitive cell and folds its bands. On this structure r²SCAN's gap is 0.88 eV, and its least direct gap is 0.90 eV."]}, "run_times": {"this_calculation": ["r²SCAN single point, 13 runs: from 5 s (16 atoms, 64 k-points, light settings) to 45 s (32 atoms, 18 k-points, spin-polarised) on 4 vCPUs (AMD EPYC), summing to 5.4 min.", "r²SCAN single point, 10 runs (spin-polarised): from 9 s (32 atoms, 32 k-points, light settings) to 61 s (32 atoms, 96 k-points) on 16 vCPUs, summing to 3.9 min.", "r²SCAN relaxation, 2 runs (spin-polarised): 63 s (32 atoms, 48 k-points, 5 steps) and 89 s (16 atoms, 100 k-points, 10 steps) on 16 vCPUs (AMD EPYC).", "r²SCANh single point, 5 runs (spin-polarised): from 2.0 min (16 atoms, 36 k-points) to 7.5 min (32 atoms, 18 k-points) on 16 vCPUs, summing to 23 min.", "PBEsol+U single point, 2 runs (spin-polarised): 6 s (16 atoms, 18 k-points) and 18 s (32 atoms, 8 k-points) on 4 vCPUs (AMD EPYC).", "r²SCANh relaxation, 2 runs (spin-polarised, 4 steps): 5.1 min (16 atoms, 36 k-points) and 14 min (32 atoms, 18 k-points) on 16 vCPUs.", "r²SCAN single point with band energies, 2 runs (32 atoms, 96 k-points, spin-polarised): 81 s (bands at 125 k-points) and 98 s (bands at 43 k-points) on 16 vCPUs.", "r²SCANh single point with band energies (32 atoms, 18 k-points, bands at 5 k-points, spin-polarised): 7.0 min on 16 vCPUs (AMD EPYC).", "Together these used 16 vCPU-hours."]}}